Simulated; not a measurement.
{"formula": "Ti3Ni2In3", "space_group": "P-62m", "property": "plasma frequency and Fermi velocity", "method": {"name": "r²SCAN", "program": "The DFT code and BoltzTraP2 26.3.1", "known_error": "In our tests on 28 metals, its plasma frequencies missed the measured ones by 13% in the median and were mostly too high, most of all in the magnets Fe and FeSn, at 1.7 and 2.6 times the measured."}, "notes": ["BoltzTraP2 interpolated the bands from 144 irreducible k-points. The sums over the Fermi surface are at 300 K, without spin–orbit coupling. The plasma frequency is Drude's, unscreened. All electrons are taken to have one mean free path λ, which isn't calculated. Correlations that make electrons heavier are left out.", "These are the figures of the magnetic order that is given, and can change much with that order."], "caution": "The crystal's structure or ground state is in some doubt; see the notes after the results.", "values": {"plasma_frequency_eV": 3.01, "rms_fermi_velocity_1e5_m_per_s": 2.95, "resistivity_times_mean_free_path_1e-16_ohm_m2": 18.0, "lowest_plasma_frequency_eV": 1.95, "highest_plasma_frequency_eV": 4.44, "resistivity_times_mean_free_path_along_best_axis_1e-16_ohm_m2": 9.01, "resistivity_times_mean_free_path_along_worst_axis_1e-16_ohm_m2": 35.8, "spin_polarisation_of_current_percent": -32}, "structure": {"cell": {"a": 7.125, "c": 3.041}, "sites": [["Ti", "3f", 0.4165, 0, 0], ["Ni", "2d", "1/3", "2/3", 0.5], ["In", "3g", 0.7584, 0, 0.5]], "relaxed_in": "r²SCAN", "starting_structure": "a calculated one from the Alexandria database"}, "ground_state": {"method": "r²SCAN", "program": "dft", "energy_above_hull_meV_per_atom": 47, "magnetic_order": "ferromagnetic", "kind_of_order_is_decided_in_this_method": false}, "notes_on_the_results": {"notes": ["The plasma frequency is 1.95 eV in the ab plane and 4.44 along c, with a root mean square of 3.01.", "The resistivity times λ is 35.8 × 10⁻¹⁶ Ω m² in the ab plane and 9.01 along c, with a harmonic mean of 18.0.", "The mean plasma frequency is 1.75 eV for the majority spin and 2.45 eV for the minority spin, which add in squares. In these sums the two spins have 0.43 and 0.24 states per eV and atom, with root-mean-square velocities of 2.15 and 3.98 × 10⁵ m/s. With one relaxation time, the current's spin polarisation is 32%, in favour of the minority spin.", "The remaining notes are on the crystal's structure and ground state.", "The magnetic order is undecided, since the lowest states are too close to rank with confidence. DFT often gives a metal weak moments that the real one lacks, so this one's may not be real."]}, "run_times": {"this_property": ["r²SCAN single point with band energies, 3 runs (8 atoms, 784 k-points, spin-polarised): from 19 s (bands at 64 k-points) to 38 s (bands at 320 k-points) on 16 vCPUs (AMD EPYC), summing to 80 s.", "BoltzTraP2, band interpolation and Boltzmann transport, 2 runs (8 atoms): 5 s (12 bands, 144 irreducible k-points) and 6 s (11 bands, 64 irreducible k-points) on 4 vCPUs (Intel Xeon).", "Together these used 22 vCPU-minutes."]}}